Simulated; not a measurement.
{"formula": "CsPrSiTe4", "space_group": "P2_1/m", "property": "effective masses", "method": {"name": "r²SCAN+rVV10 without spin–orbit coupling or phonons, as the bare bands' conductivity masses, averaged over each edge's carriers at 300 K", "program": "Our DFT code and BoltzTraP2 26.3.1", "known_error": "We have no test with 4f electrons in the core, and in our tests against HSE06 with spin–orbit coupling, r²SCAN's mean masses were 8% off for the electrons of 12 semiconductors and 13% off for the holes of nine, which were mostly too light."}, "notes": ["A carrier's mass is the harmonic mean over directions.", "The distance to the next band is the least at one k-point, among the states within 0.1 eV of the edge.", "Spin–orbit coupling on its heavy atoms can change the masses markedly.", "Real 4f levels, which are left out, can lie within the gap, and then take the place of a band edge.", "Coordinates of k are in the reciprocal axes of the conventional cell.", "The remaining notes are on the crystal's structure and ground state.", "Pr is calculated as trivalent, with its 4f electrons held in the core, so their moment and levels are left out. Its PAW file is pslibrary's, regenerated with an added f projector that was set by agreement with VASP.", "The gap in r²SCAN+rVV10 is typically 20 to 30% too narrow, by our tests.", "With spin–orbit coupling a gap in r²SCAN+rVV10 is usually too narrow, so it needn't be nearer the real one than the gap without.", "The ground state's values with spin–orbit coupling are our DFT code's without it, plus the changes that VASP finds in r²SCAN, since our DFT code can't add it with our PAW files that hold 4f electrons in the core."], "caution": "The crystal's structure or ground state is in some doubt; see the notes after the results.", "structure": {"cell": {"a": 7.182, "b": 7.59, "c": 10.286, "beta": 110.02}, "sites": [["Cs", "2e", 0.2454, 0.25, 0.0601], ["Pr", "2e", 0.2321, 0.25, 0.5519], ["Si", "2e", 0.7955, 0.25, 0.6766], ["Te", "2e", 0.5832, 0.25, 0.4267], ["Te", "2e", 0.6053, 0.25, 0.8383], ["Te", "4f", 0.0257, 0.5095, 0.7146]], "relaxed_in": "r²SCAN+rVV10", "starting_structure": "a calculated one from the Alexandria database"}, "values": {"electron_mass_mₑ": 0.6, "electron_masses_by_direction_mₑ": {"along b": 0.32, "at 5° from a": 0.61, "at 5° from the normal to the ab plane": 3.9}, "electron_density_of_states_mass_mₑ": 0.8, "effective_density_of_conduction_states_at_300_K_per_cm3": 1.8e+19, "conduction_bottom_at": "zone-boundary point k = (0.5, 0, 0)", "distance_to_the_next_conduction_band_eV": 0.32, "hole_mass_mₑ": 0.68, "hole_masses_by_direction_mₑ": {"along b": 0.26, "at 5° from a": 3.0, "at 5° from the normal to the ab plane": 3.9}, "hole_density_of_states_mass_mₑ": 1.3, "effective_density_of_valence_states_at_300_K_per_cm3": 3.8e+19, "valence_top_at": "Γ", "distance_to_the_next_valence_band_eV": 0.26}, "ground_state": {"method": "r²SCAN+rVV10", "program": "our DFT code", "energy_above_hull_meV_per_atom": 0, "magnetic_order_without_4f_moments": "none"}, "notes_on_the_results": {"notes": ["The remaining notes are on the crystal's structure and ground state.", "The ground state's band edges weren't searched for again with spin–orbit coupling, so its gap with that may be too wide."]}, "run_times": {"this_property": ["Our DFT code, r²SCAN+rVV10 single point with band energies, 6 runs (14 atoms, 24 k-points): from 17 s (bands at 35 k-points) to 48 s (bands at 320 k-points) on 16 vCPUs, summing to 3.0 min.", "BoltzTraP2, band interpolation and Boltzmann transport (14 atoms, 6 bands, 702 irreducible k-points): 12 s on 4 vCPUs (Intel Xeon).", "Together these used 49 vCPU-minutes."]}}